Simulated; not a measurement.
{"formula": "RbCdMoF6", "space_group": "Imma", "property": "relaxed structure and formation energy", "method": {"name": "r²SCAN+U (U = 2.7 eV on Mo)", "program": "dft", "known_error": "On oxides and halides with a U in our tests, it missed measured formation enthalpies by 0.03 eV per atom and volumes by 1% on average. Its competing phases and elements may have used any of our builds. Put on one zero, their energies agreed within 0.13 meV per atom in nine of ten, but about one magnetic run in fifty ended in another state."}, "notes": ["The hull is built from a list of measured and predicted phases of these elements, in the same method. Most of those were relaxed by a learned potential and then loosely by DFT, which in a few left the potential's cell as it was.", "The energies of the metals with a U, and of O₂, F₂ and Cl₂, each have a shift that is fitted to measured formation enthalpies.", "In our tests on fluorides of Cr and Co, the method favoured the metal's higher valence by about 0.2 eV per metal atom, which bears on the energy above the hull.", "A label such as F1 counts that element's sites, in the structure's order.", "The formation energy is relative to bcc Rb, hcp Cd, Mo's fitted energy and F₂'s fitted energy.", "Our list of phases has no other structure of this formula, so none was compared.", "The gap in r²SCAN+U may be too narrow, but a U on Mo or W can also open a gap in a crystal that is really a metal.", "r²SCAN+U can choose the wrong magnetic order, or give one to a crystal that really has none."], "values": {"formation_energy_eV_per_atom": -2.737, "energy_above_hull_meV_per_atom": 44, "band_gap_eV": 3.12, "gap_is_direct": true, "least_direct_gap_eV": 3.12, "density_g_per_cm3": 4.03, "volume_Å3_per_atom": 18.68, "magnetic_order": "antiferromagnetic", "kind_of_order_is_decided_in_this_method": true, "net_moment_μB_per_formula_unit": 0.0, "dimensions_of_bonding": 3, "is_polar": false, "nearest_neighbours_Å": {"Mo–F": 2.05, "Cd–F": 2.17, "Rb–F": 2.82}, "neighbours": {"Rb": "5 F (1 at 2.82 and 4 at 3.24 Å) [RbF₅ square pyramid; 4 more F at 3.71 Å]", "Cd": "6 F (2 at 2.17 and 4 at 2.24 Å) [CdF₆ octahedron, angles 82 to 98°]", "Mo": "6 F (4 at 2.05 and 2 at 2.07 Å) [MoF₆ octahedron, angles 85 to 95°]", "F1": "2 Cd at 2.17 Å (125° apart) and 1 Rb at 2.82 Å", "F2": "2 Mo at 2.07 Å (141° apart)", "F3": "1 Mo at 2.05 Å, 1 Cd at 2.24 Å (Mo–F–Cd 132°) and 1 Rb at 3.24 Å"}, "shortest_distances_of_other_pairs_Å": {"Cd–Cd": 3.84, "Mo–Mo": 3.9, "Cd–Mo": 3.92}, "lowest_mixture_of_other_formulas": [{"formula": "Rb2MoF5", "space_group": "Pnma", "share_of_atoms": 0.444, "formation_energy_eV_per_atom": -2.977, "structure_is_from": "Alexandria"}, {"formula": "CdF2", "space_group": "Fm-3m", "share_of_atoms": 0.333, "formation_energy_eV_per_atom": -2.509, "structure_is_from": "the Materials Project"}, {"formula": "MoF3", "space_group": "R-3c", "share_of_atoms": 0.222, "formation_energy_eV_per_atom": -2.795, "structure_is_from": "the Materials Project"}], "energy_above_that_mixture_meV_per_atom": 44}, "structure": {"cell": {"a": 7.673, "b": 7.804, "c": 11.229}, "sites": [["Rb", "4e", 0, 0.25, 0.5905], ["Cd", "4c", 0.25, 0.25, 0.25], ["Mo", "4a", 0, 0, 0], ["F", "4e", 0, 0.25, 0.3396], ["F", "4e", 0, 0.25, 0.938], ["F", "16j", 0.1977, 0.0375, 0.1203]], "relaxed_in": "r²SCAN+U (U = 2.7 eV on Mo)", "before_relaxation": {"source": "a calculated one from the Alexandria database", "space_group": "Imma", "cell": {"a": 7.817, "b": 8, "c": 11.39}, "sites": [["Rb", "4e", 0, 0.25, 0.5922], ["Cd", "4c", 0.25, 0.25, 0.25], ["Mo", "4a", 0, 0, 0], ["F", "4e", 0, 0.25, 0.3403], ["F", "4e", 0, 0.25, 0.9421], ["F", "16j", 0.1965, 0.0373, 0.1217]]}}, "notes_on_the_results": {"notes": ["DFT reaches this structure both by itself and after a learned potential has taken the relaxation's first steps. No distortion of lower symmetry was looked for, except any that an order of spins or orbitals brings, so the crystal may be unstable against one.", "Through its 6 F, Cd shares corners with 2 Cd (Cd–F–Cd 125°) and 4 Mo. Through its 6 F, Mo shares corners with 4 Cd and 2 Mo (Mo–F–Mo 141°). That count leaves out Rb.", "Occupations of the d shells' natural orbitals, out of 1 for each spin, with U = 2.7 eV on Mo: Mo, majority 0.98 × 3, 0.24, 0.22 and minority 0.21, 0.19, 0.10, 0.09, 0.08.", "The band gap is direct, at Γ. The valence bands are as high at the zone-boundary point k = (0, 0.5, 0.5), to within 0.01 eV. Here k is in the reciprocal axes of the conventional cell."]}, "run_times": {"relaxation_and_ground_state": ["The learned potential PET-MAD, first guess at the structure, which DFT may not use (18 atoms): 14 s on 4 vCPUs (AMD EPYC).", "r²SCAN+U single point, 9 runs: from 8 s (18 atoms, 16 k-points, light settings) to 31 s (36 atoms, 8 k-points, spin-polarised, light settings) on 4 vCPUs (Intel Xeon), summing to 2.9 min.", "r²SCAN+U single point, 4 runs (spin-polarised): from 12 s (36 atoms, 16 k-points, light settings) to 21 s (18 atoms, 5×5×5 k-mesh) on 16 vCPUs, summing to 59 s.", "r²SCAN+U relaxation, 2 runs (18 atoms, spin-polarised): 11 s (16 k-points, 5 steps) and 26 s (3×3×3 k-mesh, 9 steps) on 16 vCPUs (Intel Xeon).", "r²SCAN+U single point with band energies, 2 runs (18 atoms, 5×5×5 k-mesh, spin-polarised): 23 s (bands at 90 k-points) and 41 s (bands at 32 k-points) on 16 vCPUs (Intel Xeon).", "Together these used 55 vCPU-minutes."]}}